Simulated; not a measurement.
{"formula": "Sc2Fe3Al", "space_group": "P6_3/mmc", "property": "relaxed structure and formation energy", "method": {"name": "r²SCAN", "program": "dft", "known_error": "On magnetic metals in our tests, it missed measured formation enthalpies by 0.08 eV per atom and volumes by 2% on average. Its competing phases and elements may have used any of our builds. Put on one zero, their energies agreed within 0.13 meV per atom in nine of ten, but about one magnetic run in fifty ended in another state."}, "notes": ["A learned potential took the relaxation's first steps, and DFT finished it. No distortion of lower symmetry was looked for, except any that an order of spins or orbitals brings, so the crystal may be unstable against one.", "The hull is built from a list of measured and predicted phases of these elements, in the same method. Most of those were relaxed by a learned potential and then loosely by DFT, which in a few left the potential's cell as it was.", "In our tests the cohesive energies of 22 transition metals missed by 0.4 eV per atom on average, and a compound carries its elements' errors in proportion.", "The states at the Fermi level are averaged over about 0.1 eV.", "The formation energy is relative to hcp Sc (ferromagnetic in r²SCAN, unlike the real metal; the moments lower that metal by about 40 meV per Sc atom), ferromagnetic bcc Fe and fcc Al.", "Our list of phases has no other structure of this formula, so none was compared.", "r²SCAN puts the magnetic metals Cr, Fe and Co too low in energy beside many of their compounds, so one that has been made can seem unstable, most of all where that element is among its competing phases. In our tests, the formation energies of CoSb, Co₂P, Zr₂Co, HfCo₂, FeGe, FeSi and Cr₃Si lay about 0.1 to 0.2 eV per atom above measured ones, but those of Pt's alloys with Cr or Fe (CrPt₃, FePt, FePt₃ and Fe₃Pt) lay about as far below.", "r²SCAN can give a metal moments that are too large, or that the real one lacks, and can choose the wrong order."], "values": {"formation_energy_eV_per_atom": -0.258, "energy_above_hull_meV_per_atom": 10, "cohesive_energy_eV_per_atom": 4.53, "band_gap_eV": 0.0, "states_at_fermi_level_per_eV_per_atom": 0.67, "unenhanced_sommerfeld_coefficient_mJ_per_K2_per_mol_of_atoms": 1.58, "density_g_per_cm3": 5.15, "volume_Å3_per_atom": 15.28, "magnetic_order": "antiferromagnetic", "kind_of_order_is_decided_in_this_method": true, "net_moment_μB_per_formula_unit": 0.0, "dimensions_of_bonding": 3, "is_polar": false, "nearest_neighbours_Å": {"Fe–Fe": 2.44, "Fe–Al": 2.55, "Sc–Fe": 2.93}, "neighbours": {"Sc": "9 Fe (3 at 2.93 and 6 at 2.96 Å), 3 Al at 2.99 Å and 4 Sc (1 at 3.03 and 3 at 3.12 Å)", "Fe": "4 Fe (2 at 2.44 and 2 at 2.65 Å), 2 Al at 2.55 Å and 6 Sc (2 at 2.93 and 4 at 2.96 Å) [icosahedron]", "Al": "6 Fe at 2.55 Å and 6 Sc at 2.99 Å [icosahedron]"}, "lowest_mixture_of_other_formulas": [{"formula": "ScFe2", "space_group": "Fd-3m", "share_of_atoms": 0.571, "formation_energy_eV_per_atom": -0.164, "structure_is_from": "the Materials Project"}, {"formula": "Sc6Fe5Al7", "space_group": "P6_3/mcm", "share_of_atoms": 0.429, "formation_energy_eV_per_atom": -0.405, "structure_is_by_analogy": true}], "energy_above_that_mixture_meV_per_atom": 10}, "structure": {"cell": {"a": 5.09, "c": 8.172}, "sites": [["Sc", "4f", "1/3", "2/3", 0.0647], ["Fe", "6h", 0.8267, 0.6534, 0.25], ["Al", "2a", 0, 0, 0]], "relaxed_in": "r²SCAN", "before_relaxation": {"source": "a calculated one from the Alexandria database", "space_group": "P6_3/mmc", "cell": {"a": 5.029, "c": 8.104}, "sites": [["Sc", "4f", "1/3", "2/3", 0.0654], ["Fe", "6h", 0.8262, 0.6524, 0.25], ["Al", "2a", 0, 0, 0]]}}, "notes_on_the_results": {"notes": ["The relaxed crystal is itself among the listed phases, one from Alexandria."]}, "run_times": {"relaxation_and_ground_state": ["The learned potential PET-OMat, first guess at the structure, which DFT may not use (12 atoms): 14 s on 4 vCPUs (AMD EPYC).", "r²SCAN single point, 3 runs (12 atoms, spin-polarised): from 18 s (75 k-points) to 43 s (320 k-points, light settings) on 4 vCPUs, summing to 96 s.", "r²SCAN relaxation, 5 runs (12 atoms, spin-polarised): from 16 s (600 k-points, 4 steps) to 23 s (320 k-points, 5 steps) on 16 vCPUs (AMD EPYC), summing to 96 s.", "r²SCAN single point, 5 runs (12 atoms, light settings): from 11 s (320 k-points) to 24 s (320 k-points, spin-polarised) on 4 vCPUs, summing to 94 s.", "r²SCAN single point, 16 runs (spin-polarised): from 11 s to 24 s (both of those: 12 atoms, 320 k-points, light settings) on 16 vCPUs, summing to 4.4 min.", "r²SCAN single point with band energies (12 atoms, 600 k-points, bands at 125 k-points, spin-polarised): 26 s on 16 vCPUs (AMD EPYC).", "Together these used 2.0 vCPU-hours."]}}